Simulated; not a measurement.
{"material": "amorphous CaMgSi₂O₆", "defect": "Cr in place of Mg", "method": "These results are calculated by density functional theory, in the hybrid HSE06 unless a key names another functional. The film is modelled by 6 periodic cells, with no surface, which were chosen from 8 for a low energy, a wide gap and few dangling bonds. First the learned potential PET-MAD-S 1.6 quenched them from the melt at about 70 K/ps, with springs to keep hot anions from pairing. r²SCAN then aged each by keeping whichever of over 100 local disturbances lowered it, and r²SCAN+rVV10 relaxed it to zero stress. Plain r²SCAN then relaxed its atoms once more. Each site is a random Mg atom of a cell. The film only relaxes about the defect, and isn't melted or annealed with it, so an impurity that was there during growth may be bonded otherwise. Our plane-wave PAW DFT code relaxed each charge at fixed volume and spin, first in r²SCAN (500 eV) from distorted starts and from the neighbouring charges' structures, and then in HSE06 (450 eV) from the best of those, at the k-point (¼, ¼, ¼), with Γ too for the band edges. Spin–orbit coupling and zero-point motion are left out. Charged cells have Kumagai and Oba's correction, and vertical levels that of Gake et al., both in our own code, with the film's dielectric constants from perturbation theory in r²SCAN, at Γ in one to three of its cells.", "known_error": "In our tests, mostly on vacancies, H and main-group guests in oxides and nitrides, a site's thermodynamic level in HSE06 moved by 0.05 eV in VASP at the same structures (root mean square), by 0.2 in a cell four times as large, and by 0.2 with 60% more starts, which moved a mean of six sites by 0.1. Most hardly moved, and a few by 1 eV or more. Those starts moved HSE06's vertical levels by 0.4 eV, and formation energies in both HSE06 and r²SCAN by 0.2, apart from two sites in Si₃N₄. Where we compared them, HSE06's gaps of such cells lay from about 1.5 eV under measured ones (SiO₂ and AlN) to about 1 over (Nb₂O₅), so whether a level near an edge is in a real film's gap isn't settled.", "check_against_measurements": "In HSE06, eleven vertical levels in amorphous oxides were 0.9 eV from measured absorption, photoemission and detrapping energies (root mean square), which misses our bar of 0.6, though an absorption also has the attraction that these leave out. The error in a change was 1.2 eV, against 2.1 for predicting none. HSE06's thermodynamic levels in two silicate glasses failed against redox potentials in melts: under 80% of pairs were in order, and changes were worse than predicting none. A melt compensates each charge and these cells don't, and the errors follow the defect's charge, by about 1 eV for each unit.", "warnings": ["Some of these results are doubtful; see the notes after them."], "definitions": "A level is the Fermi level at which two relaxed charges are equal in energy, whatever barrier lies between them. A vertical level keeps the atoms of its first charge, and has no attraction between electron and hole. Each method's edges are its own highest filled and lowest empty levels of the same cell with nothing added. They can be tail states, and they and the film's own traps can lie on the miscoordinated atoms that a fast quench leaves. U is the level at which a charge gains an electron less that at which it loses one. It is given only at sites where every carrier is on or beside the defect, and the spin on the Cr changes in both steps with no bond between anions made or broken, so its mean needn't be the difference of the mean levels. A carrier counts as spread if under about half of it lies in a sphere of 15 atoms' volume. So small a cell can't hold a shallow, hydrogen-like state. A state with no unpaired electron is spin-restricted. Each method has its own state of each charge, which is the lowest that it found, except that one with a spread carrier has to be 0.7 eV lower to count, and one with a carrier trapped elsewhere 0.5 eV. Charges that weren't tried can be lower, as the film itself can trap further carriers. A bond is any contact within 0.45 Å of the covalent radii's sum that no third atom bridges at over 80°. Formation energies have the Fermi level at the method's own valence edge, and exchange atoms with bcc Cr and hcp Mg. They leave out what the glass itself gained, where undoing the defect shows a gain. If the Cr held all the change, its formal valence would be the charge plus 2. An atom's spin or share is that in its Voronoi cell.", "charges_tried": ["+3", "+2", "+1", "0", "−1"], "charges_left_out_as_too_large_for_the_cell": ["+4"], "site": "3 of 6", "place_angstrom": [4.06, 7.84, -0.07], "bonds_of_the_Mg_that_was_there_in_r2scan": "O at 2.00, O at 2.02, O at 2.06, O at 2.18, O at 2.31 Å", "the_host_cells_atoms_by_number_of_bonds_in_r2scan": {"Ca": {"5": 4, "6": 6, "7": 1}, "Mg": {"4": 4, "5": 7}, "O": {"2": 11, "3": 40, "4": 15}, "Si": {"4": 22}}, "structure_before_relaxing_made_from_the_r2scan_host": {"lattice_angstrom": [[11.622, -0.359, -0.259], [-0.357, 11.335, -0.173], [-0.255, -0.173, 10.969]], "positions_angstrom": {"Ca1": [0.54, 7.76, 4.65], "Ca2": [9.07, 4.69, 5.91], "Ca3": [0.15, 11.12, 7.17], "Ca4": [4.3, 0.24, 0.32], "Ca5": [9.19, 4.87, 10.16], "Ca6": [8.46, -0.28, 8.36], "Ca7": [4.48, 10.67, 4.6], "Ca8": [3.11, 3.06, 8.64], "Ca9": [10.81, -0.3, 0.75], "Ca10": [5.6, 4.56, 5.82], "Ca11": [0.74, 7.85, 9.9], "Mg12": [6.92, 0.76, 2.36], "Mg13": [5.61, 5.3, 9.33], "Mg14": [6.71, 1.48, 6.3], "Mg15": [8.2, 2.19, -0.37], "Mg16": [2.8, 6.15, 7.82], "Mg17": [9.56, 5.81, 2.97], "Mg18": [2.21, 0.41, 3.01], "Mg19": [0.84, 6.33, 1.65], "Mg20": [8.25, 8.62, 2.65], "Mg21": [2.16, 2.06, 5.85], "O22": [10.85, 8.98, -0.15], "O23": [5.67, 7.03, 10.52], "O24": [8.73, 8.21, 6.89], "O25": [3.08, 7.79, 9.02], "O26": [7.26, 6.12, 6.03], "O27": [7.15, 4.01, 9.67], "O28": [8.58, 4.17, 3.78], "O29": [4.02, 3.49, 3.07], "O30": [1.01, 3.69, 1.82], "O31": [4.77, 8.19, 4.62], "O32": [6.48, -0.25, 0.69], "O33": [8.57, 9.26, 4.53], "O34": [7.12, 1.59, 8.7], "O35": [5.03, 1.04, 2.61], "O36": [-0.03, 4.59, 6.42], "O37": [8.9, 4.76, 1.36], "O38": [9.87, 7.63, 2.1], "O39": [11.11, 6.45, 0.07], "O40": [5.65, 2.38, 4.85], "O41": [10.99, 9.04, 5.62], "O42": [4.47, 6.4, 6.77], "O43": [5.17, 0.35, 6.9], "O44": [8.03, 2.24, 1.68], "O45": [9.67, 2.65, 9.95], "O46": [8.4, 9.96, 1.32], "O47": [2.32, 6.38, 0.35], "O48": [0.21, 3.33, 8.71], "O49": [1.51, 3.92, 4.4], "O50": [1.51, 7.89, 2.59], "O51": [1.84, 6.33, 5.78], "O52": [4.87, 5.84, 3.53], "O53": [2.81, 10.09, 3.13], "O54": [8.15, 0.1, 6.23], "O55": [9.63, 0.35, 4.06], "O56": [10.62, 0.55, 8.44], "O57": [4.43, 5.06, 0.99], "O58": [2.76, 9.29, 0.54], "O59": [6.45, 4.13, 2.27], "O60": [4.18, 7.98, 2.1], "O61": [7.07, -0.4, 3.93], "O62": [10.91, 2.46, 3.39], "O63": [8.41, 7.16, 10.77], "O64": [4.31, 1.4, 9.43], "O65": [8.61, 0.13, 10.57], "O66": [7.11, 9.23, 9.81], "O67": [0.49, 1.91, -0.14], "O68": [1.22, 9.38, 8.18], "O69": [0.41, 1.23, 5.52], "O70": [3.24, 1.35, 4.42], "O71": [2.52, 1.4, 1.35], "O72": [3.43, 8.89, 6.63], "O73": [-0.14, 5.52, 3.2], "O74": [3.64, 5.17, 9.47], "O75": [3.63, 10.36, 8.76], "O76": [2.55, 3.91, 6.66], "O77": [2.66, 0.96, 7.46], "O78": [0.99, 5.87, 8.55], "O79": [9.98, 4.96, 8.04], "O80": [2.27, 3.46, 10.8], "O81": [7.18, 6.83, 8.55], "O82": [0.27, 0.48, 2.98], "O83": [6.72, 7.58, 2.8], "O84": [6.11, 8.46, 6.8], "O85": [5.3, 3.73, 7.98], "O86": [9.81, 6.86, 4.77], "O87": [7.49, 3.29, 6.84], "Si88": [4.68, 7.89, 6.23], "Si89": [4.12, 0.47, 8.12], "Si90": [8.08, 10.86, 4.6], "Si91": [6.8, 3.13, 8.32], "Si92": [7.06, 7.61, 9.99], "Si93": [11.14, 0.91, 3.92], "Si94": [-0.14, 4.84, 8.08], "Si95": [2.72, 8.84, 2.12], "Si96": [10.9, 1.89, 9.28], "Si97": [2.79, 9.11, 8.15], "Si98": [9.58, 8.3, 5.47], "Si99": [7.32, 7.36, 7.0], "Si100": [10.15, 7.7, 0.5], "Si101": [3.21, 5.12, -0.06], "Si102": [1.65, 2.6, 0.78], "Si103": [4.53, 2.08, 3.73], "Si104": [0.33, 3.98, 3.28], "Si105": [5.23, 7.41, 3.24], "Si106": [8.06, 3.76, 2.3], "Si107": [7.54, 10.51, 0.08], "Si108": [4.97, 4.62, 2.44], "Si109": [1.49, 4.78, 5.79], "Cr110": [4.06, 7.84, -0.07]}}, "gap_in_hse06_ev": 5.66, "gap_in_r2scan_ev": 4.54, "levels": [{"charges": "+3/+2", "above_valence_edge_in_hse06_ev": 0.25, "below_conduction_edge_in_hse06_ev": 5.41, "above_valence_edge_in_r2scan_ev": -0.43, "notes_on_hse06": ["Here a carrier lies mainly on the film's atoms beyond the defect's first neighbours at charge +3, in a trap that the film has anyway or that the defect made."]}, {"charges": "+2/+1", "above_valence_edge_in_hse06_ev": 0.12, "below_conduction_edge_in_hse06_ev": 5.54, "above_valence_edge_in_r2scan_ev": -0.31}, {"charges": "+1/0", "above_valence_edge_in_hse06_ev": 1.66, "below_conduction_edge_in_hse06_ev": 4.0, "above_valence_edge_in_r2scan_ev": 1.14}, {"charges": "0/−1", "above_valence_edge_in_hse06_ev": 5.23, "below_conduction_edge_in_hse06_ev": 0.42, "above_valence_edge_in_r2scan_ev": 4.29}, {"charges": "+3/+1", "above_valence_edge_in_hse06_ev": 0.18, "below_conduction_edge_in_hse06_ev": 5.48, "above_valence_edge_in_r2scan_ev": -0.37, "notes_on_hse06": ["Here a carrier lies mainly on the film's atoms beyond the defect's first neighbours at charge +3, in a trap that the film has anyway or that the defect made."]}], "vertical_levels": [{"from_charge": "+2", "to_charge": "+1", "above_valence_edge_in_hse06_ev": 1.94, "below_conduction_edge_in_hse06_ev": 3.72}, {"from_charge": "+1", "to_charge": "0", "above_valence_edge_in_hse06_ev": 3.58, "below_conduction_edge_in_hse06_ev": 2.08}, {"from_charge": "−1", "to_charge": "0", "above_valence_edge_in_hse06_ev": 3.51, "below_conduction_edge_in_hse06_ev": 2.15}], "u_by_charge_in_hse06_ev": {"+1": 1.54, "0": 3.58}, "states_in_hse06": [{"charge": "+3", "unpaired_electrons": 1, "carriers": "some trapped elsewhere in the film", "lowest_of_the_charges_tried_at_fermi_levels": "below 0.18 eV", "formation_energy_in_r2scan_ev": 1.86, "correction_included_in_hse06_ev": 1.8, "bonds_of_the_added_Cr": "O at 1.77, O at 1.78, O at 1.81, O at 1.88, O at 2.18 Å", "atoms_with_most_spin": [{"atom": "Cr110", "spin": 1.91}, {"atom": "O34", "spin": -0.59, "from_the_added_atom_angstrom": 6.4, "bonds": "Si at 1.69, Mg at 2.18, Ca at 2.52 Å"}, {"atom": "O64", "spin": -0.34, "from_the_added_atom_angstrom": 5.5, "bonds": "Si at 1.65, Ca at 2.27, Ca at 2.38 Å"}], "other_minima": [{"uncorrected_energy_over_this_in_hse06_ev": 0.0, "unpaired_electrons": 3}], "unpaired_electrons_tried_in_either_method": [1, 3], "starts": {"HSE06": 4, "r²SCAN": 16}, "largest_force_ev_per_angstrom": 0.025, "relaxed_positions_of_atoms_that_moved_over_0.15_angstrom": {"Ca4": [4.51, 0.48, 0.29], "Ca5": [8.97, 4.8, 10.18], "Ca6": [8.58, -0.15, 8.51], "Ca8": [3.29, 3.05, 8.5], "Ca9": [11.24, -0.31, 0.49], "Ca10": [5.77, 4.46, 5.43], "Ca11": [-0.34, 7.8, 9.12], "Mg12": [7.08, 0.63, 2.49], "Mg13": [5.58, 5.44, 8.4], "Mg14": [6.86, 1.29, 5.96], "Mg15": [8.15, 1.96, -0.05], "Mg19": [0.81, 6.35, 1.45], "Mg20": [8.1, 8.55, 2.74], "O22": [10.5, 8.95, -0.34], "O23": [5.38, 7.56, 10.8], "O25": [3.16, 7.85, 9.16], "O26": [7.19, 5.95, 6.39], "O27": [7.04, 4.33, 9.19], "O28": [8.74, 4.2, 3.9], "O29": [4.1, 3.3, 2.8], "O30": [1.25, 3.89, 1.8], "O31": [4.41, 8.06, 4.62], "O32": [6.72, 0.38, 0.43], "O34": [6.91, 1.67, 8.98], "O35": [5.1, 0.8, 2.61], "O38": [9.71, 7.67, 2.05], "O39": [10.93, 6.46, -0.01], "O40": [5.7, 2.33, 4.71], "O41": [10.98, 8.92, 5.82], "O43": [5.35, 0.21, 6.79], "O44": [8.02, 2.26, 1.92], "O45": [9.41, 2.54, 9.86], "O46": [7.71, 10.06, 1.64], "O47": [2.72, 6.42, 0.32], "O48": [0.03, 3.47, 8.8], "O50": [1.45, 7.89, 2.46], "O52": [4.61, 5.74, 3.43], "O54": [8.53, 0.08, 6.39], "O56": [10.77, 0.54, 8.6], "O57": [4.76, 4.91, 0.84], "O58": [2.91, 9.23, 0.52], "O59": [6.53, 4.24, 2.69], "O61": [7.14, -0.14, 4.32], "O62": [11.06, 2.43, 3.18], "O63": [8.13, 7.14, 10.81], "O64": [4.71, 1.44, 9.21], "O65": [8.91, 0.02, 10.81], "O66": [7.05, 9.4, 9.91], "O67": [0.43, 2.19, -0.03], "O72": [3.35, 8.8, 6.78], "O74": [3.81, 5.18, 9.31], "O76": [2.41, 3.91, 6.71], "O77": [2.84, 1.0, 7.4], "O79": [10.05, 5.31, 8.15], "O80": [2.43, 3.5, 10.71], "O81": [6.76, 7.13, 8.62], "O83": [6.59, 7.5, 3.12], "O84": [6.07, 8.43, 6.53], "O85": [5.3, 3.6, 7.53], "O87": [7.66, 2.95, 6.82], "Si89": [4.29, 0.44, 7.97], "Si90": [8.27, 10.89, 4.73], "Si91": [6.76, 3.13, 8.15], "Si92": [6.84, 7.81, 10.1], "Si93": [11.23, 0.9, 3.79], "Si100": [9.93, 7.67, 0.46], "Si101": [3.53, 5.08, -0.18], "Si102": [1.75, 2.74, 0.74], "Si103": [4.6, 1.97, 3.61], "Si105": [5.06, 7.31, 3.3], "Si106": [8.1, 3.77, 2.48], "Si107": [7.55, 10.64, 0.18], "Cr110": [3.86, 7.85, -0.07]}}, {"charge": "+2", "unpaired_electrons": 2, "carriers": "on or beside the defect", "formation_energy_in_r2scan_ev": 1.43, "correction_included_in_hse06_ev": 0.95, "bonds_of_the_added_Cr": "O at 1.77, O at 1.79, O at 1.80, O at 1.89, O at 2.21 Å", "atoms_with_most_spin": [{"atom": "Cr110", "spin": 1.92}], "other_minima": [{"uncorrected_energy_over_this_in_hse06_ev": -0.2, "unpaired_electrons": 4, "carriers": "some trapped elsewhere in the film"}], "unpaired_electrons_tried_in_either_method": [0, 2, 4], "starts": {"HSE06": 2, "r²SCAN": 20}, "largest_force_ev_per_angstrom": 0.033, "relaxed_positions_of_atoms_that_moved_over_0.15_angstrom": {"Ca4": [4.43, 0.43, 0.3], "Ca5": [9.03, 4.86, 10.18], "Ca6": [8.51, -0.15, 8.4], "Ca10": [5.82, 4.39, 5.54], "Ca11": [-0.3, 7.76, 9.13], "Mg13": [5.59, 5.38, 8.5], "Mg19": [0.82, 6.36, 1.46], "O22": [10.6, 8.96, -0.35], "O23": [5.43, 7.5, 10.76], "O25": [3.16, 7.78, 9.15], "O26": [7.25, 6.0, 6.29], "O27": [7.09, 4.29, 9.27], "O28": [8.75, 4.17, 3.83], "O30": [1.14, 3.84, 1.75], "O31": [4.54, 8.1, 4.63], "O32": [6.59, -0.01, 0.66], "O34": [7.14, 1.67, 8.84], "O37": [8.75, 4.83, 1.39], "O39": [10.99, 6.48, -0.02], "O40": [5.66, 2.21, 4.79], "O41": [11.01, 8.93, 5.77], "O47": [2.73, 6.41, 0.35], "O57": [4.71, 4.85, 0.93], "O58": [2.94, 9.19, 0.5], "O59": [6.49, 4.11, 2.72], "O62": [11.0, 2.43, 3.2], "O63": [8.2, 7.16, 10.8], "O65": [8.75, 0.14, 10.63], "O72": [3.36, 8.72, 6.77], "O74": [3.83, 5.15, 9.37], "O79": [10.1, 5.28, 8.12], "O81": [6.85, 7.05, 8.62], "O83": [6.68, 7.58, 3.01], "O84": [6.09, 8.44, 6.62], "O85": [5.32, 3.55, 7.65], "O87": [7.61, 3.13, 6.74], "Si92": [6.89, 7.78, 10.08], "Si100": [10.0, 7.71, 0.46], "Si101": [3.52, 5.05, -0.13], "Cr110": [3.9, 7.82, -0.09]}}, {"charge": "+1", "unpaired_electrons": 3, "carriers": "on or beside the defect", "lowest_of_the_charges_tried_at_fermi_levels": "above 0.18 eV and below 1.66 eV", "formation_energy_in_r2scan_ev": 1.12, "correction_included_in_hse06_ev": 0.31, "bonds_of_the_added_Cr": "O at 1.90, O at 1.94, O at 1.99, O at 2.04, O at 2.09 Å", "atoms_with_most_spin": [{"atom": "Cr110", "spin": 2.83}], "unpaired_electrons_tried_in_either_method": [1, 3], "starts": {"HSE06": 1, "r²SCAN": 12}, "largest_force_ev_per_angstrom": 0.035, "relaxed_positions_of_atoms_that_moved_over_0.15_angstrom": {"Ca4": [4.4, 0.42, 0.34], "Ca11": [0.57, 7.85, 9.81], "Mg13": [5.59, 5.35, 9.17], "O23": [5.55, 7.14, 10.54], "O58": [2.68, 9.11, 0.52], "Cr110": [3.92, 7.77, -0.02]}}, {"charge": "0", "unpaired_electrons": 4, "carriers": "on or beside the defect", "lowest_of_the_charges_tried_at_fermi_levels": "above 1.66 eV and below 5.23 eV", "formation_energy_in_r2scan_ev": 2.27, "bonds_of_the_added_Cr": "O at 2.03, O at 2.03, O at 2.03, O at 2.13 Å", "atoms_with_most_spin": [{"atom": "Cr110", "spin": 3.76}], "unpaired_electrons_tried_in_either_method": [0, 2, 4], "starts": {"HSE06": 1, "r²SCAN": 13}, "largest_force_ev_per_angstrom": 0.02, "relaxed_positions_of_atoms_that_moved_over_0.15_angstrom": {"Mg13": [5.53, 5.13, 9.61], "O47": [2.18, 6.26, 0.42], "Cr110": [4.2, 8.04, -0.07]}}, {"charge": "−1", "unpaired_electrons": 5, "carriers": "on or beside the defect", "lowest_of_the_charges_tried_at_fermi_levels": "above 5.23 eV", "formation_energy_in_r2scan_ev": 6.55, "correction_included_in_hse06_ev": 0.17, "bonds_of_the_added_Cr": "O at 2.04, O at 2.13, O at 2.33 Å", "atoms_with_most_spin": [{"atom": "Cr110", "spin": 4.5}], "other_minima": [{"uncorrected_energy_over_this_in_hse06_ev": 0.51, "unpaired_electrons": 3}], "unpaired_electrons_tried_in_either_method": [1, 3, 5], "starts": {"HSE06": 2, "r²SCAN": 16}, "largest_force_ev_per_angstrom": 0.023, "relaxed_positions_of_atoms_that_moved_over_0.15_angstrom": {"Ca11": [0.86, 7.79, 9.97], "Mg13": [5.53, 5.12, 9.6], "O23": [5.81, 6.92, 10.36], "O30": [0.99, 3.52, 1.87], "O31": [4.97, 8.17, 4.71], "O32": [6.56, -0.07, 0.6], "O47": [2.11, 6.21, 0.4], "O60": [4.05, 7.9, 2.36], "O81": [7.56, 6.88, 8.55], "O84": [6.12, 8.41, 6.98], "Cr110": [4.46, 8.25, -0.09]}}], "notes_on_the_results": {"warnings": ["HSE06 often shares a hole between two O in silica, as at five of our six sites of Al there, where spin resonance finds it on one."]}}